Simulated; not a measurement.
{"formula": "Ag3(AsF6)Br2", "space_group": "C2/m", "property": "relaxed structure and formation energy", "method": {"name": "r²SCAN", "program": "dft", "known_error": "On oxides and halides in our tests, it missed measured formation enthalpies by 0.07 eV per atom and volumes by 1% on average. Its competing phases and elements may have used any of our builds. Put on one zero, their energies agreed within 0.13 meV per atom in nine of ten, but about one magnetic run in fifty ended in another state."}, "notes": ["A learned potential took the relaxation's first steps, and DFT finished it. No distortion of lower symmetry was looked for, except any that an order of spins or orbitals brings, so the crystal may be unstable against one.", "The hull is built from a list of measured and predicted phases of these elements, in the same method. Most of those were relaxed by a learned potential and then loosely by DFT, which in a few left the potential's cell as it was.", "In our tests the cohesive energies of 22 transition metals missed by 0.4 eV per atom on average, and a compound carries its elements' errors in proportion.", "A label such as Ag1 counts that element's sites, in the structure's order.", "Our list of phases has no other structure of this formula, so none was compared.", "r²SCAN puts Cu's and Ag's filled d levels too high, so such a compound's gap is typically 1 to 2 eV too narrow, and can close."], "values": {"formation_energy_eV_per_atom": -1.544, "energy_above_hull_meV_per_atom": 0, "cohesive_energy_eV_per_atom": 3.16, "band_gap_eV": 2.01, "gap_is_direct": false, "least_direct_gap_eV": 2.04, "density_g_per_cm3": 5.14, "volume_Å3_per_atom": 18.09, "magnetic_order": "none", "dimensions_of_bonding": 3, "is_polar": false, "nearest_neighbours_Å": {"As–F": 1.74, "Ag–Br": 2.59}, "neighbours": {"Ag1": "2 Br at 2.60 Å and 4 F at 2.71 Å", "Ag2": "4 Br (2 at 2.59 and 2 at 3.48 Å), 4 F (2 at 2.84 and 2 at 2.86 Å) and 2 Ag at 3.44 Å", "As": "6 F (2 at 1.74 and 4 at 1.75 Å) [AsF₆ octahedron]", "Br": "5 Ag (2 at 2.59, 1 at 2.60 and 2 at 3.48 Å)", "F1": "1 As at 1.74 Å and 2 Ag at 2.84 Å", "F2": "1 As at 1.75 Å and 2 Ag at 2.71 and 2.86 Å"}, "shortest_distances_of_other_pairs_Å": {"Ag–As": 3.81}, "lowest_mixture_of_other_formulas": [{"formula": "AgAsF6", "space_group": "R-3", "share_of_atoms": 0.667, "formation_energy_eV_per_atom": -2.079, "structure_is_from": "Alexandria"}, {"formula": "AgBr", "space_group": "Fm-3m", "share_of_atoms": 0.333, "formation_energy_eV_per_atom": -0.456, "structure_is_from": "the Materials Project"}], "energy_above_that_mixture_meV_per_atom": -6}, "structure": {"cell": {"a": 13.595, "b": 6.876, "c": 4.649, "beta": 92.23}, "sites": [["Ag", "2a", 0, 0, 0], ["Ag", "4f", 0.25, 0.25, 0.5], ["As", "2d", 0, 0.5, 0.5], ["Br", "4i", 0.1885, 0, 0.1174], ["F", "4i", 0.4005, 0, 0.7239], ["F", "8j", 0.058, 0.3195, 0.7092]], "relaxed_in": "r²SCAN", "before_relaxation": {"source": "a calculated one from the Alexandria database", "space_group": "C2/m", "cell": {"a": 14.006, "b": 7.036, "c": 4.953, "beta": 97.35}, "sites": [["Ag", "2a", 0, 0, 0], ["Ag", "4f", 0.25, 0.25, 0.5], ["As", "2d", 0, 0.5, 0.5], ["Br", "4i", 0.1863, 0, 0.1402], ["F", "4i", 0.4049, 0, 0.7063], ["F", "8j", 0.0611, 0.32, 0.7078]]}}, "notes_on_the_results": {"notes": ["Through its 2 Br and 4 F, Ag1 shares edges with 4 Ag, and corners with 4 Ag (Ag–Br–Ag 116°) and 4 As. Through its 4 Br and 4 F, Ag2 shares faces with 2 Ag, edges with 4 Ag and 2 As, and corners with 6 Ag. Through its 6 F, As shares edges with 4 Ag, and corners with 4 Ag.", "The formation energy is relative to fcc Ag, black As (not its usual form), solid Br₂ and F₂ molecules.", "No moments survive from a start with parallel spins.", "The band gap is indirect, from the zone-boundary point k = (1, 0, −0.5) to Γ. The least direct gap lies at Γ. Here k is in the reciprocal axes of the conventional cell."]}, "run_times": {"relaxation_and_ground_state": ["The learned potential PET-MAD, first guess at the structure, which DFT may not use (12 atoms): 9 s on 4 vCPUs (Intel Xeon).", "r²SCAN single point (12 atoms, 48 k-points, spin-polarised): 20 s on 4 vCPUs (Intel Xeon).", "r²SCAN relaxation (12 atoms, 48 k-points, 9 steps): 13 s on 4 vCPUs (AMD EPYC).", "r²SCAN relaxation (12 atoms, 192 k-points, 2 steps): 7 s on 16 vCPUs (Intel Xeon).", "r²SCAN single point with band energies (12 atoms, 48 k-points, bands at 93 k-points): 4 s on 16 vCPUs (AMD EPYC).", "r²SCAN single point with band energies (12 atoms, 48 k-points, bands at 21 k-points): 6 s on 4 vCPUs (AMD EPYC).", "Together these used 6.1 vCPU-minutes."]}}